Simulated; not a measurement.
{"formula": "FeP4", "space_group": "P2_1/c", "property": "the gap in a hybrid made for molecules, with unscreened exchange at long range", "method": {"name": "a long-range corrected hybrid, starting from the crystal as relaxed in r²SCAN", "program": "dft", "settings": {"hybrid": "LC-wPBE"}, "run_in": "LC-ωPBE", "as_run": ["The DFT code calculated the crystal as relaxed in r²SCAN, with no atom moved, in LC-ωPBE, which has no exact exchange at short range and 100% at long range, on PBE."], "in_general": "CAM-B3LYP (Yanai et al., 2004) and LC-ωPBE (Vydrov and Scuseria, 2006) lack a crystal's screening. Spin–orbit coupling and zero-point motion are left out. Allowing for those, in our tests CAM-B3LYP's gaps were 1 to 3 eV too wide in semiconductors and main-group oxides, and LC-ωPBE's 4 to 5, reaching 5 and 7 with partly filled d shells. CAM-B3LYP was within about 1 eV in alkali halides and alkaline-earth fluorides. The DFT code gives the levels and the moments. Our own scripts find the band edges, taking levels between the k-mesh's points from a like hybrid of shorter range.", "caveats": ["If this gap lies between the filled and the empty d levels of Fe, a hybrid may overstate it, since in pyrite HSE06 sets such levels over 1 eV farther apart than GW does (Zhang and Jiang, 2021, Front. Chem. 9, 747972)."]}, "notes": ["The DFT code calculated the crystal as relaxed in r²SCAN, with no atom moved, in LC-ωPBE, which has no exact exchange at short range and 100% at long range, on PBE."], "values": {"band_gap_by_LC-ωPBE_in_eV": 6.67}, "structure": {"cell": {"a": 4.615, "b": 13.641, "c": 6.997, "beta": 101.57}, "sites": [["Fe", "2a", 0, 0, 0], ["Fe", "4e", 0.1426, 0.1695, 0.3812], ["P", "4e", 0.0725, 0.7249, 0.8644], ["P", "4e", 0.1961, 0.5535, 0.2506], ["P", "4e", 0.2636, 0.6129, 0.6953], ["P", "4e", 0.3455, 0.1072, 0.1465], ["P", "4e", 0.3686, 0.056, 0.5706], ["P", "4e", 0.4927, 0.2195, 0.9686]], "relaxed_in": "r²SCAN", "starting_structure": "a calculated one from the Materials Project"}, "notes_on_the_results": {"notes": ["Band gap (LC-ωPBE): 6.67 eV, indirect, from the zone-boundary point k = (0.5, 0, 0) to a point near k = (0.22, 0, −0.32). The least direct gap is 6.73 eV, at the zone-boundary point k = (0.5, 0, 0). If this gap lies between the filled and the empty d levels of Fe, a hybrid may overstate it, since in pyrite HSE06 sets such levels over 1 eV farther apart than GW does (Zhang and Jiang, 2021, Front. Chem. 9, 747972). r²SCAN's own gap is 1.23 eV, from a point near k = (0.18, 0, −0.43) to a point near k = (0.22, 0, −0.28), and its least direct gap is 1.26 eV. Here k is in the reciprocal axes of the conventional cell."]}, "run_times": {"this_calculation": ["LC-ωPBE single point (30 atoms, 36 k-points): 3.1 min on 32 vCPUs (AMD EPYC).", "The DFT code, double-range-separated hybrid single point with band energies (30 atoms, 36 k-points, bands at 9 k-points): 10 min on 32 vCPUs (Intel Xeon).", "Together these used 7.2 vCPU-hours."]}}